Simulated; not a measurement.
{"formula": "Sr4Te2SeS", "space_group": "P2/m", "property": "Bader charges", "method": {"name": "r²SCAN+rVV10, with Bader's analysis of the density", "program": "our DFT code", "known_error": "In our tests on over 100 crystals, our DFT code's and VASP's mean charges of an element differed by 0.01 e in the median, and by about 0.3 e at most, in perchlorates, where our DFT code's match a calculation with all the electrons."}, "notes": ["A Bader charge is not an oxidation state: in a salt it's usually smaller, and in an alloy it also counts how the atoms share the space.", "Our own script averages the atoms' charges, and gives any maximum of the density on a bond between two like atoms of a non-metal or metalloid to those atoms.", "The values leave out spin–orbit coupling.", "The remaining notes are on the crystal's structure and ground state.", "The gap in r²SCAN+rVV10 is typically 20 to 30% too narrow, by our tests.", "With spin–orbit coupling a gap in r²SCAN+rVV10 is usually too narrow, so it needn't be nearer the real one than the gap without."], "structure": {"cell": {"a": 7.82, "b": 4.514, "c": 7.861, "beta": 109.36}, "sites": [["Sr", "2m", 0.2478, 0, 0.7316], ["Sr", "2n", 0.2606, 0.5, 0.2706], ["Te", "1a", 0, 0, 0], ["Te", "1e", 0.5, 0.5, 0], ["Se", "1f", 0, 0.5, 0.5], ["S", "1g", 0.5, 0, 0.5]], "relaxed_in": "r²SCAN+rVV10", "starting_structure": "a calculated one from the Alexandria database"}, "values": {"mean_charges_e": {"Sr": 1.5, "Te": -1.46, "Se": -1.51, "S": -1.55}, "mean_basin_volumes_Å3": {"Sr": 20.0, "Te": 50.3, "Se": 42.3, "S": 39.1}}, "ground_state": {"method": "r²SCAN+rVV10", "program": "our DFT code", "energy_above_hull_meV_per_atom": 32, "magnetic_order": "none"}, "run_times": {"this_property": ["Our DFT code, r²SCAN+rVV10 single point with Bader charges (8 atoms, 128 k-points): 31 s on 4 vCPUs (AMD EPYC)."]}}